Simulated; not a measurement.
{"what": "The least recoil energy that knocks O off a surface, as in sputtering and in the ion step of plasma atomic layer etching", "surface": "bare TiN(100), then modified (N replaced by O: 4 in the cell, or 5.6 per nm²)", "kick": "It's given to the O atom, along the outward normal.", "series": "Other records change the material, its ending, the modifier, its coverage, the kicked atoms or the angle.", "method": "Born–Oppenheimer molecular dynamics in plane-wave PAW DFT, with r²SCAN in VASP, a cutoff of 400 eV and no dipole correction. It has a shifted 2×2 mesh, Gaussian smearing of 0.2 eV, whose free energy it follows, and the PAW files N, O and Ti_pv.", "search": "The kicked atoms are given one common velocity, and the rest start still, at 0 K. Velocity Verlet moves them on VASP's forces, with no thermostat and a time step that keeps each move under about 0.1 Å. As bonds stretch, the electrons are solved again from spin-polarised starts, and a lower state is taken. A trial near the threshold then goes back to about where that state became the lower. The energy that it still gains is added to the outward motion of the kicked atoms and their ligands. A trial ends once the leading atom has turned back, or has come clear, with whatever it carries, by 2.5 Å more than the covalent radii's sum and at least 4 Å, or by 0.8 Å less once it's over the whole slab and pulled by under 0.2 eV/Å. One that does neither in 1.6 ps or 700 steps, or that nears the slab's next image, counts as not leaving. One that is clear counts as leaving if it has energy to spare. That is its kinetic energy along the normal, less the binding that remains and the numerical drift of the total energy, of which a hot molecule, or one with atoms that weren't kicked, is charged only its rise's share. The binding comes from the slab and the fragment calculated apart, each neutral and as it stands. Kicks are tried until one that takes it off and one that doesn't lie within 6%. That assumes that a stronger kick never does less, which can fail where the atom runs into others or can take them with it. Where that seemed likely, a weaker kick was tried too.", "limits": "This is one site and one direction, and counts only the first flight. What leaves is taken to be neutral, and the electrons stay in their lowest state that was found. Their total spin is free to change, which a real flight may be too quick for, and would then cost more. There are no vibrations, which would spread the threshold, and no spin–orbit coupling, which would lower it for a heavy open-shell atom. It isn't the ion energy at which sputtering begins, since an ion passes on only part of its energy, and that has to be turned outwards.", "check_against_measurements": "Three thresholds in r²SCAN were checked against electron-beam damage. A threshold's largest part is the energy to free an atom, which was checked by 24 elements' cohesive energies, without zero-point or spin–orbit terms. In r²SCAN those are a mean of 0.36 eV (6%) off, and the differences between elements 0.51 eV (25%), of which 94% have the right sign. The three thresholds meet the marks that were set beforehand, and those differences miss theirs, of 20%. Neither check has a surface of this sort, so it's unchecked.", "slab": "Ti₃₂N₂₈O₄, over 71 Å². The slab was cut from the bulk crystal, with 4 atomic layers. The lowest 2 are held at the bulk's places. The modified layer is the lowest, in r²SCAN+rVV10 in our DFT code, of those that learned potentials proposed after 8,952 trial structures. A plasma leaves a layer that is less ordered, and often thicker. Its lattice is r²SCAN+rVV10's, from our DFT code. Its free atoms were relaxed in r²SCAN in VASP, to a largest force of 0.03 eV/Å.", "threshold_in_r²SCAN": {"eV": 9.09, "between_eV": [9.051, 9.549], "found": "where the spare energy vanishes, by interpolation", "the_O_leaves_just_above_it_as": "O", "ratio_to_the_frozen_removal_energy": 1.11}, "the_kicked_atoms": {"about": "In r²SCAN, before the kick. Bonds are judged by distance, up to 1.25 times the covalent radii's sum, but none is counted between a compound's cations, and only one for an H on a non-metal. Bader's charges scatter by about 0.1 e between like atoms.", "kicked_mass_Da": 16.0, "depth_of_the_O_under_the_highest_atom_Å": 0.16, "bonds_to_the_rest_Å": {"O–Ti": [2.2, 2.2, 2.2, 2.2, 2.23]}, "Bader_charges_e": {"the_kicked_O": -1.43, "mean_of_the_atoms_that_hold_it": {"Ti": 1.7}}}, "frozen_removal_energy": {"about": "The energy to take the kicked atoms far away with every atom frozen, theirs and the slab's, as single points on the r²SCAN structure. The slab and the free atoms are each neutral, and each the lowest that a few starting spins led to. The other methods start from r²SCAN's electronic states, and only rVV10 has long-range dispersion. Nothing relaxes, so it's more than a desorption energy.", "eV": {"r²SCAN": 8.21, "r²SCAN+rVV10": 8.33, "PBEsol": 8.56, "RPBE": 7.51}, "the_methods": "agree that it costs energy", "spread_eV": 1.05, "spread_%_of_r²SCAN's": 12.8, "moments_in_r²SCAN_μB": {"free O": 2, "the slab that is left": 0.0}}, "trials_in_r²SCAN": [{"kick_eV": 9.051, "outcome": "O comes clear, but would fall back", "after_fs": 70, "steps_calculated": 54, "highest_rise_Å": 4.09, "kinetic_energy_along_the_normal_eV": 0.9, "binding_that_remains_eV": 0.79, "spare_eV": -0.04, "gained_by_changes_of_spin_state_eV": 0.02, "drift_of_the_total_energy_%_of_the_kick": 1.6}, {"kick_eV": 9.549, "outcome": "O leaves", "after_fs": 62, "steps_calculated": 57, "highest_rise_Å": 4.1, "kinetic_energy_along_the_normal_eV": 1.51, "binding_that_remains_eV": 0.8, "spare_eV": 0.52, "gained_by_changes_of_spin_state_eV": 0.08, "drift_of_the_total_energy_%_of_the_kick": 2.1}, {"kick_eV": 11.8, "outcome": "O leaves", "after_fs": 50, "steps_calculated": 48, "highest_rise_Å": 4.29, "kinetic_energy_along_the_normal_eV": 3.69, "binding_that_remains_eV": 0.8, "spare_eV": 2.86, "gained_by_changes_of_spin_state_eV": 0.41, "drift_of_the_total_energy_%_of_the_kick": 0.3}], "the_slowest_flight_that_left": {"about": "In r²SCAN, after the kick of 9.549 eV. The rise, the kinetic energy and the pull are along the normal, for the centre of mass of the kicked atoms with any ligands that hung on them, less any that have broken away. Their moment is that within the PAW spheres, which hold only part of it.", "columns": ["fs", "rise_Å", "kinetic_energy_eV", "the_cell's_potential_energy_eV", "pull_back_eV_per_Å", "moment_μB"], "rows": [[5.07, 0.54, 9.06, 0.5, 1.61, 0.0], [10.37, 1.08, 7.82, 1.71, 2.98, 0.0], [15.19, 1.52, 6.33, 3.08, 3.68, 0.0], [21.84, 2.05, 4.36, 4.86, 3.59, 0.0], [29.98, 2.58, 2.88, 6.32, 2.17, 0.8], [38.12, 3.03, 2.11, 7.23, 1.31, 0.96], [49.33, 3.56, 1.71, 7.81, 0.56, 1.11], [59.49, 4.01, 1.53, 7.91, 0.28, 1.17]], "hardest_pull_eV_per_Å": 3.76, "at_a_rise_of_Å": 1.7, "as_O_comes_clear": {"angle_from_the_normal_deg": 0, "kinetic_energy_of_its_sideways_motion_eV": 0.0, "kinetic_energy_of_the_slab_eV": 0.33, "largest_move_of_an_atom_of_the_slab_Å": 0.17}}, "least_energy_of_a_particle_that_could_give_the_kick": {"about": "By the kinematics of one elastic head-on collision, from the r²SCAN threshold. They hold only for one direct hit from behind the atom, as by an electron that has crossed a thin foil, and aren't thresholds for a plasma's ions.", "an_ion_eV": {"He": 14.2, "Ne": 9.21, "Ar": 11.1, "Kr": 16.9, "Xe": 23.5}, "an_electron_keV": 62.4}, "tests_of_the_method": {"The frozen removal energy in r²SCAN on a shifted 4×4 mesh": {"eV": 8.34, "difference_eV": 0.13, "difference_%": 1.6}}, "structure": {"about": "In Å, with atoms counted from 0.", "cell": [[8.449, 0.0, 0.0], [0.0, 8.449, 0.0], [0.0, 0.0, 20.5]], "symbols": ["Ti", "Ti", "Ti", "Ti", "Ti", "Ti", "Ti", "Ti", "N", "N", "N", "N", "N", "N", "N", "N", "Ti", "Ti", "Ti", "Ti", "Ti", "Ti", "Ti", "Ti", "N", "N", "N", "N", "N", "N", "N", "N", "Ti", "Ti", "Ti", "Ti", "N", "N", "N", "N", "Ti", "Ti", "Ti", "Ti", "N", "O", "N", "Ti", "Ti", "Ti", "Ti", "N", "N", "N", "N", "Ti", "Ti", "Ti", "Ti", "N", "N", "O", "O", "O"], "positions": [[2.112, 4.224, 2.0], [4.224, 6.336, 2.0], [2.112, 0.0, 2.0], [4.224, 2.112, 2.0], [6.336, 4.224, 2.0], [0.0, 6.336, 2.0], [6.336, 0.0, 2.0], [0.0, 2.112, 2.0], [4.224, 4.224, 2.0], [6.336, 6.336, 2.0], [4.224, 0.0, 2.0], [6.336, 2.112, 2.0], [0.0, 4.224, 2.0], [2.112, 6.336, 2.0], [0.0, 0.0, 2.0], [2.112, 2.112, 2.0], [4.224, 4.224, 4.112], [6.336, 6.336, 4.112], [4.224, 0.0, 4.112], [6.336, 2.112, 4.112], [0.0, 4.224, 4.112], [2.112, 6.336, 4.112], [0.0, 0.0, 4.112], [2.112, 2.112, 4.112], [6.336, 4.224, 4.112], [0.0, 6.336, 4.112], [6.336, 0.0, 4.112], [0.0, 2.112, 4.112], [2.112, 4.224, 4.112], [4.224, 6.336, 4.112], [2.112, 0.0, 4.112], [4.224, 2.112, 4.112], [6.337, 4.224, 6.159], [0.0, 6.337, 6.159], [6.337, 0.0, 6.334], [0.0, 2.112, 6.334], [-0.012, 4.236, 6.267], [2.101, 6.348, 6.267], [0.012, -0.012, 6.267], [2.123, 2.101, 6.267], [0.084, 4.141, 8.283], [2.197, 6.252, 8.283], [-0.084, 0.084, 8.283], [2.027, 2.197, 8.283], [4.224, 6.337, 8.548], [4.224, 2.113, 8.393], [-2.112, 0.0, 8.549], [10.561, 0.0, 6.159], [4.224, 2.112, 6.159], [10.561, -4.224, 6.334], [4.224, -2.112, 6.334], [4.212, 0.012, 6.267], [6.325, 2.124, 6.267], [4.236, -4.236, 6.267], [6.348, -2.123, 6.267], [4.308, -0.083, 8.283], [6.421, 2.028, 8.283], [4.141, -4.14, 8.283], [6.252, -2.027, 8.283], [8.449, 2.113, 8.548], [2.112, -4.224, 8.549], [2.112, 0.0, 8.393], [6.336, -4.224, 8.393], [0.0, 6.337, 8.393]], "held_atoms": [0, 1, 2, 3, 4, 5, 6, 7, 8, 9, 10, 11, 12, 13, 14, 15, 16, 17, 18, 19, 20, 21, 22, 23, 24, 25, 26, 27, 28, 29, 30, 31], "kicked_atoms": [45], "direction_of_the_kick": [0, 0, 1], "moves_of_over_0.2_Å_by_the_end_of_the_trial_at_9.549_eV": {"O 45": [0.0, 0.0, 4.1]}}, "run_times": ["r²SCAN relaxation in VASP (64 atoms): 601 s on 32 vCPUs (Intel Xeon).", "single point in VASP (r²SCAN), 7 runs (63 to 64 atoms): 136 to 536 s each on 32 vCPUs (AMD EPYC, Intel Xeon).", "single points of a free atom or molecule in VASP, in several spin states (r²SCAN) (1 atoms): 37 s on 16 vCPUs (AMD EPYC).", "a leg of a r²SCAN trajectory in VASP, 8 runs (64 atoms): 2,245 to 5,325 s each on 32 vCPUs (AMD EPYC, Intel Xeon).", "single points in VASP (r²SCAN, r²SCAN+rVV10, PBEsol, RPBE), 2 runs (63 to 64 atoms): 167 to 359 s each on 32 vCPUs (AMD EPYC).", "single points of a free atom or molecule in VASP, in several spin states (r²SCAN, r²SCAN+rVV10, PBEsol, RPBE) (1 atoms): 45 s on 16 vCPUs (AMD EPYC).", "r²SCAN single point in VASP, with Bader's charges by critic2 (64 atoms): 197 s on 32 vCPUs (AMD EPYC)."]}